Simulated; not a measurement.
{"title": "Selective deposition: a molecule's loss from a full layer of Si(nPr)(OMe)₃ [trimethoxy(propyl)silane] on bare Mo(110), by heat", "notation": "A star marks what is bound to the surface. Where an atom or a bond is called the face's, it may be the layer's.", "scope": "Only a few sorts of loss were searched, and “the by-product” is whatever leaves the layer. The molecule's going back as it came isn't among them. What a scission leaves on the metal wasn't followed further. No other isomer of what leaves was searched.", "series": [{"series": "Selective deposition: a molecule's loss from a layer of Si(nPr)(OMe)₃ [trimethoxy(propyl)silane] on each surface, by heat", "what_changes": "the surface"}, {"series": "Selective deposition: a molecule's loss from a layer of each inhibitor on bare Mo(110), by heat", "what_changes": "the inhibitor"}], "method": {"slab": "The slab was cut from the bulk crystal, with 4 atomic layers. The lowest 2 are held at the bulk's places. Its pattern was then repeated in a wider cell. It carries a layer of SiC₅H₁₃O₂ and CH₂O from Si(nPr)(OMe)₃, held by Si–Mo and O–Mo bonds (Si(nPr)(OMe)₃ → SiC₅H₁₃O₂* + CH₂O* + ½ H₂), with 3 in the cell, or 2.0 per nm². Learned potentials proposed that packing, and it's full by our own criterion. For each sort of loss up to three molecules were tried, from the half that the potential finds better held (or the nearest pairs, for a disulfide), and the easiest is given. A weaker one may go sooner, and the last ones later. For this record DFT relaxed all but the 44 held atoms of the slab's 163 (Mo₈₈Si₃C₁₈H₄₅O₉), in a periodic cell of 12.96 by 13.34 Å at 117° (1.54 nm²) that is 27.5 Å high.", "dft": "Plane-wave PAW DFT, with a cutoff of 540 eV (around which the plane waves fade out), a 2×2 mesh of k-points shifted from Γ by 0.5 and 0.5 of a step, Gaussian smearing of 0.2 eV and a dipole correction. Structures were converged on r²SCAN+rVV10's own forces, to 0.03 eV/Å unless a doubt says otherwise, by our optimiser, in which a learned potential only chooses the next point. Each energy is then a single point with a search for lower electronic states, magnetic ones included. The values in optB88-vdW, rev-vdW-DF2 and RPBE are such single points on r²SCAN+rVV10's structures, and not those methods' own minima or saddles. RPBE has no dispersion term, so can put a state that dispersion binds, as it does a large adsorbed molecule, far too high.", "search_for_reactions": "The sorts of reaction were chosen by rule, from the molecule's groups and the face's sites. Each was searched with the potential PET-MAD (PET-MAD-S 1.6, learned from r²SCAN without spin), with D3(BJ) added, from many conformers at a few sites of each kind, by climbing from half-made bonds and by driving them. DFT followed the likeliest paths of the likeliest sorts, going by their tops and by how firmly their products are held. A product is its own path's, and a lower one may lie at another site. A saddle has a negative curvature in DFT, and was followed down on both sides. No barrier was searched for between the layer and a path's own start. A lower path, or another reaction altogether, may exist.", "warnings": "The optimiser's points go through the program's interface for dynamics, which can warn of a trajectory's energy whenever the search jumps to an unrelated structure. A real change of electronic state at a given structure shows against its single point, and is then listed as a doubt.", "states": "All of these are r²SCAN+rVV10's, unless a key names another method. An atom's number is its place in the cell, and a bonded neighbour is any atom within about 1.3 times the sum of the covalent radii, which at a saddle can be a mere contact. Energies count from the surface before the step, with any arriving gas far away. An imaginary wavenumber is from DFT's curvature along a direction that the optimiser's model gave, so its size is a lower limit. The dipole is the whole cell's, and is positive where its positive end is on top. Lists of vibrations hold the other atoms still, and so can give a smaller imaginary one. Positions are those of the molecule and the atoms that hold it, with the vacuum along +z."}, "known_errors": ["This method's transition states missed our check against measurements: r²SCAN+rVV10 put 18 of 19, mostly of small molecules on silicon and metals, lower against the gas than experiments do, and was off by 0.38 eV on average (76% of their mean size, or 3.7 decades in a rate at 250 °C), and rev-vdW-DF2 by 0.30 eV (59%). A second check judged r²SCAN+rVV10's mean errors by pass marks that we fixed beforehand. Its measurements are mostly of small molecules, and its desorptions mostly of weakly bound ones, near 200 K. The 55 free-energy barriers to desorption from metals were 22% off, mostly too high, which passes, but is no better than guessing one value for all (rev-vdW-DF2 was 30% off, mostly too low, and misses). Without Au and Ag r²SCAN+rVV10's error is 32%, which would miss. The 31 on bare oxides and graphite were 18% off, which passes (rev-vdW-DF2 was 29% off, and misses). The 20 prefactors of desorption were 1.5 decades off, mostly too high, which only just passes, but is no better than guessing one value for all. The 16 free-energy barriers to a first reaction on metals were 26% off, mostly too low, which misses (rev-vdW-DF2 was 26% off, mostly too low, and misses). The 14 free-energy barriers to a layer's decomposition on metals were 51% off, mostly too high, which misses, and is no better than guessing one value for all (rev-vdW-DF2 was 50% off, and misses). The worst was four times too high, in a perfect layer that left its fragments no free site, and 3 more layers gave no value. The 10 chances that a precursor reacts at a collision were 4.2 decades off, too high in 8, which misses, and is no better than guessing one value for all (rev-vdW-DF2 was 4.0 decades off, too high in 8, and misses). About half of those references are our estimates from the dose that saturates a face, whereas the calculation is for its best site. The 12 chances that H₂ or CH₄ reacts at a collision with a metal were 1.6 decades off, too high in 12, which passes (rev-vdW-DF2 was 1.0 decades off, too high in 10, and passes). The 43 full layers' densities were 27% off, which misses. On metals the outcome was right for 42 of 43 molecules that react on heating, and 18 of 27 that leave whole, which misses. Another 5 of its slowest cases hadn't ended. No rate was checked for a precursor of Mo, Ru or Hf, on a native oxide, or for any precursor on a layer.", "Outside the rates, energies are electronic ones, extrapolated to no smearing, with no zero-point, thermal or entropy terms and no spin–orbit coupling. They hold for this slab and coverage, and the slab's size wasn't varied for this case.", "The layer is one small, perfect patch, and its neighbours' rearranging adds noise to every energy. A molecule beside a gap, a step or an earlier loss may go much sooner. One that has made further bonds to the face or to its neighbours, which this layer leaves out, may go much later.", "These are calculated steps on ideal slabs, and no forecast of whether or where a film grows, even where the methods agree. A rule that we built on such steps called 22 of 50 published cases of selective deposition rightly (44%), where always saying “no selectivity” gets 25."], "doubts": ["Some of these results are doubtful; see the notes after them."], "reactions": [{"sort": "Si–C scission", "equation": "C₅H₁₃O₂Si* → C₃H₇* + C₂H₆O₂Si*", "reacting_bonds": {"where_the_path's_search_began": "with the C brought to a Mo atom bonded to ten Mo, for the first molecule that was tried", "bonds_to_break": ["Si89–C92"], "pairs_that_the_search_drew_together": ["C92–Mo81"]}, "outcome": "One saddle was found on the path.", "doubts": ["Some of these results are doubtful; see the notes after them."], "values": [{"quantity": "energy of the highest saddle, from the surface before it", "eV": {"r²SCAN+rVV10": 0.88, "optB88-vdW": 0.97, "rev-vdW-DF2": 0.86, "RPBE": 1.05}, "agreement": "The slab's 3 methods with dispersion agree on the sign, and span 0.11 eV, or 12% of r²SCAN+rVV10's value. RPBE, without dispersion, has the same sign as r²SCAN+rVV10."}, {"quantity": "reaction energy with all the products on the surface, from the surface before it", "eV": {"r²SCAN+rVV10": 0.28, "optB88-vdW": 0.47, "rev-vdW-DF2": 0.32, "RPBE": 0.67}, "agreement": "The slab's 3 methods with dispersion agree on the sign, and span 0.19 eV, or 68% of r²SCAN+rVV10's value. RPBE, without dispersion, has the same sign as r²SCAN+rVV10."}], "states": [{"state": "the path's start", "is": "a minimum", "energy_eV": 0.48, "lengths_Å": {"Si89–C92": 1.92, "C92–Mo81": 3.54}, "other_bonds_since_the_reactants": "Mo76–C92 and Mo76–H99 formed, and Mo71–O106 parted"}, {"state": "the saddle", "is": "a saddle", "energy_eV": 0.88, "lengths_Å": {"Si89–C92": 2.31, "C92–Mo81": 2.88}, "imaginary_wavenumber_per_cm": 261, "bonded_neighbours_Å": {"Mo81": "H99 2.07, 10 Mo at 2.63 to 3.18", "Si89": "O106 1.65, O101 1.70, C92 2.31, Mo76 2.53, Mo71 2.53", "C92": "H98 1.10, H99 1.13, C91 1.53, Si89 2.31, Mo76 2.50"}, "bader_charges_e": {"Mo81": 0.06, "Si89": 1.6, "C92": -0.46}, "work_function_eV": 3.15, "dipole_e_Å": 1.45, "other_bonds_since_the_reactants": "Mo76–C92 and Mo81–H99 formed, and Mo71–O106 parted"}, {"state": "the path's end", "is": "a minimum", "energy_eV": 0.28, "lengths_Å": {"Si89–C92": 3.32, "C92–Mo81": 2.34}, "bonded_neighbours_Å": {"Mo81": "H99 2.02, C92 2.34, 10 Mo at 2.62 to 3.18", "Si89": "O106 1.66, O101 1.72, Mo71 2.42, Mo75 2.73, Mo76 2.75", "C92": "H98 1.10, H99 1.15, C91 1.53, Mo81 2.34, Mo76 2.41"}, "bader_charges_e": {"Mo81": 0.2, "Si89": 1.25, "C92": -0.43}, "work_function_eV": 3.07, "dipole_e_Å": 1.51, "other_bonds_since_the_reactants": "Mo68–O151, Mo71–Si89, Mo76–C92 and Mo81–H99 formed, and Mo71–O106 parted"}], "vibrations_at_its_top": {"method": "r²SCAN+rVV10, harmonic, with imaginary wavenumbers written as negative", "moving_atoms": "CH3Si", "zero_point_energy_less_the_reactants_eV": -0.07, "wavenumbers_per_cm": [3010, 2940, 2542, 1432, 1234, 1161, 1124, 947, 758, 636, 583, 484, 436, 242, -203]}, "positions_Å": {"the saddle": "Mo71 7.96 1.63 12.68; Mo76 5.24 1.09 12.57; Mo81 2.68 0.53 12.62; Si89 6.41 1.90 14.66; C91 3.68 1.69 15.92; C92 4.40 0.80 14.91; H98 4.92 -0.01 15.44; H99 3.59 0.16 14.44; O101 5.73 3.45 14.84; O106 6.78 1.58 16.24", "the path's end": "Mo71 7.96 1.64 12.67; Mo75 5.72 3.82 12.64; Mo76 5.24 1.16 12.71; Mo81 2.70 0.53 12.65; Si89 6.77 2.33 14.67; C91 3.53 1.67 15.74; C92 3.90 0.66 14.65; H98 4.62 -0.07 15.05; H99 2.99 -0.02 14.57; O101 6.08 3.89 14.84; O106 6.70 1.94 16.28"}, "notes_on_the_results": {"doubts": ["The path's start lies 0.48 eV above the surface before the step. No path up to it was converged, so a higher saddle may lie there.", "By the path's end, Mo68–O151 formed too. The energies include that."]}}], "rates": {"about": "Rates are by transition-state theory, from each named method's energies on r²SCAN+rVV10's structures, with a value for each temperature. The spread is the range of the methods' logarithms. rev-vdW-DF2 and optB88-vdW are close kin, so their agreement shows little. Gases are ideal, with their translation, rigid rotation, symmetry number and spin. Calculated vibrations are r²SCAN+rVV10's harmonic ones, of the whole molecule and of the surface's light atoms that it engages. A small imaginary one counts as real, and any under 50 cm⁻¹ is raised to that. Estimated vibrations come from a rule of ours, which turns a gas's rigid motions into soft vibrations and is fitted to calculated ones, so their prefactors are only typical ones. On 919 calculated states, most of them outside that fit, it misses the free energy's thermal part by 12% on average (about 13-fold in a rate at 280 °C), and by far more with bulky ligands, so it's shifted to match a like calculated state where there is one. “At once” marks a constant over kT/h, about 10¹³ s⁻¹, where this theory fails and no spread is given. A reaction's rate is how fast an unreacted site is converted for good, if that were its only reaction. A product can fall back until its by-product leaves, or until a further step uses it up, which is assumed to take a second. Only the time that a site spends unreacted is counted, so a rate can exceed that step's. Tunnelling, other conformers and a weakly bound molecule's free gliding are left out, so the spread isn't the whole error. These are single steps on an ideal face, and not rates of growth.", "celsius": [150, 250, 350, 450], "reactions": [{"equation": "C₅H₁₃O₂Si* → C₃H₇* + C₂H₆O₂Si*", "note": "By r²SCAN+rVV10 at 150 °C its product mostly falls back, so its rate rests on the assumed further step, and would be higher if that is quicker, as when its parts move apart on the metal or one of them desorbs.", "vibrations": "calculated and estimated", "over_its_transition_state": {"log10_prefactor_per_second_at_250_C": 13.2, "arrhenius_activation_energy_eV_at_250_C": {"r²SCAN+rVV10": 0.83, "rev-vdW-DF2": 0.81, "optB88-vdW": 0.92}, "log10_rate_constant_per_second": {"r²SCAN+rVV10": [3.3, 5.1, 6.4, 7.4], "rev-vdW-DF2": [3.5, 5.3, 6.6, 7.5], "optB88-vdW": [2.2, 4.3, 5.7, 6.7], "spread": [1.3, 1.0, 0.9, 0.8]}}, "log10_reverse_rate_constant_per_second": {"r²SCAN+rVV10": [5.8, 7.3, 8.3, 9.0], "rev-vdW-DF2": [6.5, 7.8, 8.7, 9.4], "optB88-vdW": [7.0, 8.2, 9.0, 9.7], "spread": [1.2, 0.9, 0.7, 0.7]}, "log10_rate_of_first_reaching_its_product_per_site_per_second": {"r²SCAN+rVV10": [3.3, 5.1, 6.4, 7.4], "rev-vdW-DF2": [3.5, 5.3, 6.6, 7.5], "optB88-vdW": [2.2, 4.3, 5.7, 6.7], "spread": [1.3, 1.0, 0.9, 0.8]}, "log10_rate_per_site_per_second": {"r²SCAN+rVV10": [-2.6, -2.1, -1.9, -1.7], "rev-vdW-DF2": [-3.0, -2.5, -2.1, -1.9], "optB88-vdW": [-4.8, -3.9, -3.4, -2.9], "spread": [2.2, 1.8, 1.5, 1.2]}}]}, "notes_on_the_results": {"doubts": ["In C₅H₁₃O₂Si* → C₃H₇* + C₂H₆O₂Si* nothing was followed to the gas. Its products lie where the path ended, which may be far above their lowest places. So the molecule may decompose nearly as fast as it crosses that top.", "Its molecules also rest on the face by a fully bonded N, O or S. Scissions at that atom weren't searched, so the layer may go far sooner than this."]}, "run_times": ["r²SCAN+rVV10 relaxation, with the learned potential PET-MAD choosing the steps, 2 runs (163 atoms): 212 to 469 s each on 16 vCPUs (AMD EPYC).", "r²SCAN+rVV10 single point, with a search for lower electronic states, 5 runs (163 atoms): 1,124 to 7,869 s each on 16 vCPUs (AMD EPYC, Intel Xeon).", "search for the step's paths with the learned potential PET-MAD and D3(BJ) (163 atoms): 3,860 s on 32 vCPUs (AMD EPYC).", "r²SCAN+rVV10 search for saddles and their ends in the DFT code, with the learned potential PET-MAD choosing the steps (163 atoms): 3,861 s on 16 vCPUs (AMD EPYC).", "rev-vdW-DF2 single point, with a search for lower electronic states (163 atoms): 1,173 s on 16 vCPUs (AMD EPYC).", "optB88-vdW single point, with a search for lower electronic states (163 atoms): 2,626 s on 16 vCPUs (Intel Xeon).", "RPBE single point, with a search for lower electronic states (163 atoms): 550 s on 16 vCPUs (AMD EPYC).", "rev-vdW-DF2 single points on 2 structures in the DFT code, with a search for lower electronic states (163 atoms): 1,245 s on 16 vCPUs (AMD EPYC).", "optB88-vdW single points on 2 structures in the DFT code, with a search for lower electronic states (163 atoms): 1,238 s on 16 vCPUs (AMD EPYC).", "RPBE single points on 2 structures in the DFT code, with a search for lower electronic states (163 atoms): 1,073 s on 16 vCPUs (AMD EPYC).", "r²SCAN+rVV10 force constants by finite differences in the DFT code, 4 runs (163 atoms): 395 to 6,474 s each on 16 vCPUs (AMD EPYC, Intel Xeon)."]}